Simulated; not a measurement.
{"formula": "Sr2Ca2P2O", "space_group": "I4/mmm", "property": "quasiparticle band gap", "method": {"name": "G₀W₀ from r²SCAN, without phonons or spin–orbit coupling, but for the values that name the coupling", "program": "dft", "known_error": "In our tests on 25 oxides such as SnO₂, CaO and LaAlO₃, G₀W₀ from r²SCAN missed 12 measured band gaps by 0.4 eV on average, either way, and lay 0.3 above 13 edges of absorption."}, "notes": ["For the gap with spin–orbit coupling, each band edge is moved as the coupling moves it in r²SCAN.", "Excitons absorb light below this gap: by some tens of meV in a covalent semiconductor, by up to several tenths of an eV in an oxide, and by 1 to 4 eV where molecular ions or separate groups, such as NO₂⁻ or VO₄³⁻, hold them.", "The DFT code gives the quasiparticle levels, and our own scripts extrapolate them in plane waves and k-points and interpolate them onto a denser mesh of k-points.", "Coordinates of k are in the reciprocal axes of the conventional cell."], "caution": "Some of these results are doubtful; see the notes after them.", "values": {"band_gap_eV": 2.42, "gap_type": "indirect, but nearly direct", "valence_top_at": "Γ", "conduction_bottom_at": "zone-boundary point k = (0, 0, 1)", "least_direct_gap_eV": 2.43, "least_direct_gap_at": "zone-boundary point k = (0, 0, 1)", "numerical_error_eV": 0.07, "quasiparticle_weight_at_valence_top": 0.76, "quasiparticle_weight_at_conduction_bottom": 0.79, "gap_between_the_same_states_in_r²SCAN_eV": 1.52, "gap_between_the_same_states_with_bare_exchange_eV": 7.3, "band_gap_with_spin_orbit_eV": 2.4, "gap_type_with_spin_orbit": "direct, or nearly so", "valence_top_with_spin_orbit_at": "zone-boundary point k = (0, 0, 1)", "least_direct_gap_with_spin_orbit_eV": 2.4}, "structure": {"cell": {"a": 4.56, "c": 15.808}, "sites": [["Sr", "4e", 0, 0, 0.1716], ["Ca", "4c", 0, 0.5, 0], ["P", "4e", 0, 0, 0.369], ["O", "2a", 0, 0, 0]], "relaxed_in": "r²SCAN", "starting_structure": "a calculated one, made by putting other elements into a structure from the Materials Project or the Crystallography Open Database and relaxing it with the learned potential PET-OMat"}, "ground_state": {"method": "r²SCAN", "program": "dft", "energy_above_hull_meV_per_atom": 0, "band_gap_eV": 1.51, "magnetic_order": "none"}, "notes_on_the_results": {"notes": ["Other k-points, in another valley or along a flat band, lie so near an edge in energy that whether the gap is direct is too close to tell. Taken at face value, the valence band is 0.01 eV lower at the zone-boundary point k = (0, 0, 1) than at Γ.", "In r²SCAN the valence-band top is at the zone-boundary point k = (0, 0, 1), where G₀W₀'s band is too near its own top to tell which is higher.", "On 32 k-points, with the screening and the empty bands cut off at 100 eV, G₀W₀'s gap is an unconverged 2.23 eV. Extrapolating the mesh, from 18 and 32 points, changes that by +0.05 eV. Extrapolating the basis, by runs with harder PAW files and cutoffs of up to 260 eV on a coarser mesh, and by a remainder that is fitted to higher cutoffs in small cells, changes it by +0.13 eV. The numerical error is about ±0.07 eV, mostly from the basis."]}, "run_times": {"this_property": ["G₀W₀@r²SCAN quasiparticle energies with their ground state, 6 runs (7 atoms): from 9 s (2×2×2 k-mesh, 401 bands, 100 eV screening cutoff) to 74 s (2×2×2 k-mesh, 1,593 bands, 260 eV screening cutoff) on 4 vCPUs (Intel Xeon), summing to 2.8 min.", "r²SCAN single point with band energies (7 atoms, 75 k-points, bands at 8 k-points): 8 s on 4 vCPUs (Intel Xeon).", "r²SCAN+SOC single point with band energies (7 atoms, 75 k-points, with a search for the band edges over many further k-points): 15 s on 16 vCPUs (Intel Xeon).", "Together these used 16 vCPU-minutes."]}}